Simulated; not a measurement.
{"formula": "Ca2CdN2", "space_group": "I4/mmm", "property": "refractive index and optical absorption", "method": {"name": "r²SCAN by independent particles, moved to HSE06's gap, without excitons, local fields, phonons or spin–orbit coupling", "program": "dft", "known_error": "In our tests on 54 crystals with direct gaps over 1.2 eV, it missed the refractive index measured below the gap by 3% on average, while Abbe numbers were about a quarter too high, and absorption near the edge was often only half the measured."}, "caution": "Some of these results are doubtful; see the notes after them.", "structure": {"cell": {"a": 3.571, "c": 13.432}, "sites": [["Ca", "4e", 0, 0, 0.3305], ["Cd", "2a", 0, 0, 0], ["N", "4e", 0, 0, 0.1528]], "relaxed_in": "r²SCAN", "starting_structure": "a calculated one from the Materials Project"}, "values": {"refractive_index_at_long_wavelengths": 2.54, "electronic_permittivity": 6.43, "refractive_index_at_589_nm": 2.93, "refractive_index_at_589_nm_by_polarisation": {"across c": 2.62, "along c": 3.48}, "birefringence_at_long_wavelengths": 0.586, "birefringence_at_589_nm": 0.861, "abbe_number": null, "onset_of_direct_absorption_at_1_per_μm_eV": 2.07, "onset_above_band_gap_eV": 1.21, "onset_of_direct_absorption_at_10_per_μm_eV": 2.71, "direct_absorption_at_589_nm_per_μm": 1.1, "efficiency_of_an_ideal_solar_cell_0.5_μm_thick_by_direct_absorption_percent": 7.3}, "ground_state": {"method": "r²SCAN", "program": "dft", "energy_above_hull_meV_per_atom": 4, "magnetic_order": "none"}, "notes_on_the_results": {"notes": ["Every transition is moved up by 0.64 eV, which makes the least direct gap 1.72 eV, as in HSE06. The band gap in HSE06 is 0.87 eV, and without phonons nothing is absorbed between the two.", "The transition across r²SCAN's least direct gap, at Γ, is forbidden or nearly so: its Kane energy 2|p|²/m is under 0.01 eV. The first transition at that point whose mean Kane energy is 1 eV or more lies 0.43 eV higher.", "Direct absorption that is under 1 per μm, but can still matter in a thick piece, begins at the least direct gap of 1.72 eV.", "Some polarisation reaches 1 per μm at 2.05 eV, and at 2.13 eV all of them do, a spread of 0.08 eV. By axis, it is first reached at 2.13 eV across c and 2.05 eV along c.", "Up to 9 eV, the mean ε₂, smoothed by 0.1 eV, has peaks of 11 at 3.9 eV, 7.0 at 4.8 eV, 6.9 at 5.9 eV and 4.4 at 8.2 eV.", "Light of 589 nm lies above the direct gap, so the index there is the real part of a complex one, which we haven't tested and which can change fast with the wavelength. The mean index rises by 0.2848 from 656 to 486 nm, for an Abbe number of 6.8, which doesn't count, since the crystal absorbs at or near those wavelengths.", "Sunlight (AM1.5G) offers 52.1 mA/cm² above the band gap of 0.87 eV, of which a film 500 nm thick on a mirror, with no reflection at its front, absorbs 14.5 by direct transitions. With only the radiative loss of a perfect absorber with that gap, a film's efficiency would be 7.3%. With so indirect a gap a real film also absorbs with a phonon's help, as silicon does, and could be far more efficient.", "The onsets share the error of HSE06's gap. In our tests on 27 semiconductors to which it gave under 1 eV, HSE06 missed the measured gap by 0.2 eV on average.", "The remaining notes are on the crystal's structure and ground state.", "In r²SCAN, a gap as narrow as this crystal's is often half the real one, or less."]}, "run_times": {"this_property": ["HSE06 single point with band energies (5 atoms, 243 k-points, bands at 3 k-points): 21 s on 16 vCPUs (AMD EPYC).", "r²SCAN single point with independent-particle optics (5 atoms, 400 k-points, 200-point k-mesh for the optics, 53 bands, k·p interpolation between the k-points): 29 s on 4 vCPUs (Intel Xeon).", "r²SCAN single point with independent-particle optics (5 atoms, 400 k-points, 1 k-point for the optics, 18 empty bands): 9 s on 4 vCPUs (Intel Xeon).", "Together these used 8.1 vCPU-minutes."]}}